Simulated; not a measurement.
{"formula": "AgGaGeS4", "space_group": "I-4", "property": "point defect", "of": {"defect": "Mg on Ga's site"}, "method": {"name": "HSE06 supercell at one k-point, with the atoms held where r²SCAN left them after a search in PBEsol, and corrected for its size", "program": "VASP 6.6.1, with our DFT code for the band gap and the permittivities, and pydefect 0.10.1 for the correction", "known_error": "Only two deep acceptors' levels were checked, which were 0.06 and 0.13 eV deeper than measured; it binds localised holes less deeply than our study in r²SCAN, by up to 2 eV in the widest gaps."}, "notes": ["Charges from +3 to −1 were calculated, in a supercell of 56 atoms whose images lie 11.5 Å apart. There, at one mean-value k-point, away from Γ, VASP relaxed 15 defect structures with PBEsol, and then, with r²SCAN, the best at each charge that the defect held. A relaxation stops, often at its first step in the second functional, once it is predicted to gain under 4 meV more in the first or 8 meV in the second, and that gain is counted. One that runs out of steps may have up to 50 meV left. The size correction (after Kumagai and Oba) uses a static permittivity of 8.4 to 8.8 by axis.", "This Mg has no valence electron left to give once the defect's charge is −1, so at +1 the further holes are on the host's atoms. Only the nearest neighbours are listed, so longer bonds may be left out.", "The remaining notes are on the crystal's structure and ground state.", "r²SCAN puts Cu's and Ag's filled d levels too high, so such a compound's gap is typically 0.6 to 1.1 eV too narrow, and can close."], "caution": "Some of these results are doubtful; see the notes after them.", "structure": {"cell": {"a": 5.737, "c": 9.675}, "sites": [["Ag", "2a", 0, 0, 0], ["Ga", "2b", 0, 0, 0.5], ["Ge", "2c", 0, 0.5, 0.25], ["S", "8g", 0.2187, 0.2435, 0.3646]], "relaxed_in": "r²SCAN", "starting_structure": "a calculated one from the Alexandria database"}, "values": {"host_band_gap_eV": 3.07, "stable_charges": [1, 0, -1], "further_charges_may_be_stable": true, "transition_levels": [{"charges": "+1/0", "above_valence_band_eV": 0.09, "below_conduction_band_eV": 2.98}, {"charges": "0/-1", "above_valence_band_eV": 0.36, "below_conduction_band_eV": 2.71}]}, "ground_state": {"method": "r²SCAN", "program": "our DFT code", "energy_above_hull_meV_per_atom": 0, "magnetic_order": "none"}, "notes_on_the_results": {"notes": ["VASP then ran HSE06 on three of the defect's structures and on the perfect cell, with the atoms held. Those are the states that were stable in r²SCAN or might become so, and the hybrid hasn't tested any other charge. The valence-band top is the perfect cell's highest level, moved by r²SCAN's step from its k-point to the true top, and the gap of 3.1 eV is HSE06's by our DFT code.", "As the Fermi level rises through the gap, the defect's charge goes from +1 to 0, then −1. (+1/0) lies 0.09 eV above the valence-band top and 2.98 eV below the conduction-band bottom. (0/−1) lies 0.36 eV above the valence-band top and 2.71 eV below the conduction-band bottom.", "Counting from the valence-band top, the study from r²SCAN's energies, in the same gap, has (0/−1) at 0.57 eV. That study's energy at a charge of 0 isn't plain r²SCAN's, whose self-interaction tends to spread a carrier. The trapped hole's energy is taken from its orbital, as calculated in the same structure without that carrier.", "At a charge of −1, it has 4 S at 2.40 Å, where Ga had 4 S at 2.29 Å. At a charge of 0, with one unpaired electron and 74% of the atoms' spin on three S and one Ag, it has 4 S at 2.40 to 2.45 Å, where Ga had 4 S at 2.29 Å. At a charge of +1, it has 4 S at 2.36 to 2.54 Å, where Ga had 4 S at 2.29 Å, and lies 0.4 Å off the site, and one S atom has moved 1.1 Å off its site, and two S have formed a bond of 2.09 Å.", "With self-interaction taken out, the study in r²SCAN traps a hole 0.57 eV from the valence-band top, at a charge of 0. Methods can differ by half an eV or more on such a carrier, even on one structure.", "No starting structure put a second hole into the first one's distortion, so a state with two may lie lower than any here, which would deepen its level or add one.", "The level (+1/0) lies so near the valence-band top that the charge +1 may not be stable. HSE06 often makes so wide a gap too narrow, by a few tenths of an eV or, in the widest, by over 2 eV, so levels may lie further from one edge or both than is given, and one just inside the true gap may be missed.", "The remaining notes are on the crystal's structure and ground state.", "Learned potentials relaxed some other structures of this formula and put them higher, and DFT didn't calculate them, so one may still be lower."]}, "run_times": {"this_property": ["Our DFT code, r²SCAN single point (7 atoms, 4×4×4 k-mesh): 5 s on 4 vCPUs (AMD EPYC).", "Our DFT code, HSE06 single point with band energies (7 atoms, 4×4×4 k-mesh, bands at 3 k-points): 47 s on 16 vCPUs (AMD EPYC).", "Our DFT code, r²SCAN single point with band energies (7 atoms, 5×5×5 k-mesh, bands at 4 k-points): 8 s on 4 vCPUs (AMD EPYC).", "Our DFT code, r²SCAN DFPT Γ-point phonons, permittivity and Born charges with their ground state (7 atoms, 5×5×5 k-mesh, further k-points of its own for the field's response): 24 s on 16 vCPUs (AMD EPYC).", "pydefect, finite-size charge corrections, 24 runs: 2 to 3 s each on 4 vCPUs, summing to 51 s.", "Its runs, timed or not, include those on the perfect crystal, and the semilocal search for the defect's structures."]}}